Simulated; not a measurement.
{"formula": "Y5Pd2Ga4", "space_group": "Pbam", "property": "electric field gradients and quadrupole couplings", "method": {"name": "r²SCAN", "program": "our DFT code", "known_error": "In our tests on 74 crystals, 83 quadrupole couplings of various elements lay typically 10% from the measured ones, and within 25% four times in five, though small ones can be far off."}, "notes": ["The gradients are for atoms at rest. Vzz is the tensor's principal value of largest size. A coupling is the size of eQVzz/h, for the isotope's tabulated quadrupole moment Q (Stone, IAEA, INDC(NDS)-0833, 2021). A site's number counts its element's sites in the structure's order.", "The gradient at Pd is what is left of large parts that cancel. In our repeats of gradients over 0.3 × 10²¹ V/m² that passed our other checks, our DFT code's and VASP's sizes differed by over a quarter at 3 of 36 sites of Pd and 12 of 55 of Pt."], "caution": "Some of these results are doubtful; see the notes after them.", "structure": {"cell": {"a": 7.828, "b": 17.3, "c": 3.576}, "sites": [["Y", "2a", 0, 0, 0], ["Y", "4g", 0.1123, 0.4185, 0], ["Y", "4g", 0.2066, 0.208, 0], ["Pd", "4h", 0.0004, 0.6968, 0.5], ["Ga", "4h", 0.1105, 0.8447, 0.5], ["Ga", "4h", 0.2069, 0.5648, 0.5]], "relaxed_in": "r²SCAN", "starting_structure": "a guess, made by putting other elements into another crystal's structure, and relaxing or resizing it with learned potentials"}, "values": {"sites": {"Y1": {"Vzz_1e21_V_per_m2": -3.43, "asymmetry": 0.81}, "Y2": {"Vzz_1e21_V_per_m2": 2.43, "asymmetry": 0.43}, "Y3": {"Vzz_1e21_V_per_m2": 5.34, "asymmetry": 0.25}, "Pd": {"Vzz_1e21_V_per_m2": 15.3, "asymmetry": 0.49, "isotope": "105Pd", "quadrupole_coupling_size_MHz": 244, "highest_NQR_line_MHz": 70.3}, "Ga1": {"Vzz_1e21_V_per_m2": -6.77, "asymmetry": 0.26, "Vzz_axis": "at 18° to its shortest bond (to Pd)", "isotope": "69Ga", "quadrupole_coupling_size_MHz": 28.0, "highest_NQR_line_MHz": 14.2}, "Ga2": {"Vzz_1e21_V_per_m2": -5.1, "asymmetry": 0.45, "Vzz_axis": "towards a neighbouring Pd", "isotope": "69Ga", "quadrupole_coupling_size_MHz": 21.1, "highest_NQR_line_MHz": 10.9}}}, "ground_state": {"method": "r²SCAN", "program": "our DFT code", "energy_above_hull_meV_per_atom": 68, "magnetic_order": "none"}, "notes_on_the_results": {"notes": ["By Löwdin's projections, Ga1's p orbital along the axis of Vzz holds 0.91 electrons, and the two across it 0.76 each on average; Ga2's p orbital along the axis of Vzz holds 0.91 electrons, and the two across it 0.78 each on average. These counts move charge from anions to cations, so they compare only between sites with like neighbours, and to about 0.03 electron. In our tests an imbalance of under 0.2 electron followed the gradient poorly.", "At Y1, Y2, Y3 and Pd, a coarser mesh of k-points may change the gradient by up to a quarter, or by 0.04 × 10²¹ V/m² where it is small.", "Where the asymmetry is near 1, Vzz's sign and axis say little."]}, "run_times": {"this_property": ["Our DFT code, r²SCAN single point with electric field gradients, 2 runs (22 atoms): 13 s (200 k-points) and 44 s (420 k-points) on 16 vCPUs.", "Our DFT code, r²SCAN single point (22 atoms, 200 k-points): 21 s on 16 vCPUs (AMD EPYC).", "Together these used 21 vCPU-minutes."]}}